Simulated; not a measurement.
{"formula": "KErO2", "space_group": "R-3m", "property": "point defect", "of": {"defect": "interstitial K"}, "method": {"name": "DD-RSH-CAM supercell at one k-point, with the atoms held where r²SCAN left them after a search in PBEsol, and corrected for its size", "program": "VASP 6.6.1, with our DFT code for the band gap and the permittivities, and pydefect 0.10.1 for the correction"}, "notes": ["Charges from +1 to −1 were calculated, in a supercell of 64 atoms whose images lie 10.0 Å apart. There, at one mean-value k-point, away from Γ, VASP relaxed six defect structures with PBEsol, and then, with r²SCAN, the best at each charge that the defect held. A relaxation stops, often at its first step in the second functional, once it is predicted to gain under 4 meV more in the first or 8 meV in the second, and that gain is counted. One that runs out of steps may have up to 50 meV left. The size correction (after Kumagai and Oba) uses a static permittivity of 8.4 to 15.4 by axis.", "VASP then ran DD-RSH-CAM on two of the defect's structures and on the perfect cell, with the atoms held. Those are the states that were stable in r²SCAN or might become so, and the hybrid hasn't tested any other charge. The valence-band top is the perfect cell's highest level, moved by r²SCAN's step from its k-point to the true top, and the gap of 7.3 eV is DD-RSH-CAM's by our DFT code. The 4f electrons of Er are held in the core, so any band edge, level or trapping that they would bring is left out. DD-RSH-CAM's share of exact exchange falls from 100% at short range to 30% at long range, which is the inverse of the crystal's electronic permittivity, and is half way between at 0.3 Å.", "Only its likeliest places were calculated, so a lower one may have been missed. Only the nearest neighbours are listed, so longer bonds may be left out.", "In our tests on nine oxides of Zn, Cd or main-group metals, DD-RSH-CAM's gap was always wider than the measured one, by 0.7 eV on average. So this gap may be too wide, and levels may lie nearer one edge or both than is given.", "The remaining notes are on the crystal's structure and ground state.", "Er is calculated as trivalent, with its 4f electrons held in the core, so their moment and levels are left out. Its PAW file is pslibrary's, regenerated with an added f projector that was set by agreement with VASP.", "The gap in r²SCAN is usually too narrow, but the 4f levels that are left out, above all Pr's and Tb's, can really lie inside a wide gap, and make the real one narrower still."], "caution": "The crystal's structure or ground state is in some doubt; see the notes after the results.", "structure": {"cell": {"a": 3.409, "c": 18.545}, "sites": [["K", "3a", 0, 0, 0], ["Er", "3b", 0, 0, 0.5], ["O", "6c", 0, 0, 0.2282]], "relaxed_in": "r²SCAN", "starting_structure": "a calculated one from the Materials Project"}, "values": {"host_band_gap_eV": 7.34, "stable_charges": [1, 0], "further_charges_may_be_stable": true, "transition_levels": [{"charges": "+1/0", "above_valence_band_eV": 6.86, "below_conduction_band_eV": 0.48}]}, "ground_state": {"method": "r²SCAN", "program": "our DFT code", "energy_above_hull_meV_per_atom": 0, "magnetic_order_without_4f_moments": "none"}, "notes_on_the_results": {"notes": ["As the Fermi level rises through the gap, the defect's charge goes from +1 to 0. (+1/0) lies 6.86 eV above the valence-band top and 0.48 eV below the conduction-band bottom. No negative state was found to be stable in the gap (but no starting structure put a second electron into the first one's distortion).", "Counting from the valence-band top, the study from r²SCAN's energies, in HSE06's gap of 5.6 eV, has (+1/0) at 5.19 eV. That puts (+1/0) 0.45 eV below HSE06's conduction-band bottom. That study's energy at a charge of 0 isn't plain r²SCAN's, whose self-interaction tends to spread a carrier. The trapped electron's energy is taken from its orbital, as calculated in the same structure without that carrier. Not all of that study's levels are settled.", "At a charge of +1, it has 4 O at 2.42 to 2.52 Å, 3 K at 2.66 Å and 1 Er at 2.87 Å. At a charge of 0, with one unpaired electron and 59% of the atoms' spin on one Er and two K, it has 4 O at 2.44 to 2.55 Å, 3 K at 2.61 to 2.65 Å and 1 Er at 2.88 Å.", "With self-interaction taken out, the study in r²SCAN traps an electron 0.45 eV from the conduction-band bottom, at a charge of 0. Methods can differ by half an eV or more on such a carrier, even on one structure.", "The remaining notes are on the crystal's structure and ground state.", "Learned potentials relaxed some other structures of this formula and put them higher, and DFT didn't calculate them, so one may still be lower."], "on_the_method": {"known_error": "This sort of defect wasn't checked systematically, but donors' levels deeper than 0.1 eV were 0.4 eV from measured ones on average, and anion vacancies' 0.2 eV."}}, "run_times": {"this_property": ["Our DFT code, r²SCAN DFPT permittivity and Born charges with their ground state (4 atoms, 196 k-points, 256-point k-mesh for the field's response in a reduced basis, 480-point k-mesh for the sum of the electric susceptibility): 1.8 min on 4 vCPUs (AMD EPYC).", "Our DFT code, RPA@r²SCAN dielectric matrix at one q-point with its ground state (4 atoms, 16 k-points, 559 empty bands, 150 eV screening cutoff): 8 s on 4 vCPUs (Intel Xeon).", "Our DFT code, DD-RSH-CAM single point (4 atoms, 100 k-points): 8 s on 16 vCPUs (AMD EPYC).", "Our DFT code, DD-RSH-CAM's screened stand-in single point with band energies (4 atoms, 100 k-points, bands at 1 k-point): 15 s on 16 vCPUs (Intel Xeon).", "Our DFT code, r²SCAN single point (4 atoms, 196 k-points): 5 s on 4 vCPUs (AMD EPYC).", "Our DFT code, HSE06 single point with band energies (4 atoms, 100 k-points, bands at 1 k-point): 14 s on 16 vCPUs (AMD EPYC).", "Our DFT code, r²SCAN single point with band energies (4 atoms, 432 k-points, bands at 4 k-points): 6 s on 4 vCPUs (AMD EPYC).", "Our DFT code, r²SCAN DFPT Γ-point phonons, permittivity and Born charges with their ground state (4 atoms, 196 k-points, 256-point k-mesh for the field's response in a reduced basis, 480-point k-mesh for the sum of the electric susceptibility): 1.8 min on 4 vCPUs (AMD EPYC).", "pydefect, finite-size charge corrections, 13 runs: 1 to 3 s each on 4 vCPUs (AMD EPYC), summing to 27 s.", "Its runs, timed or not, include those on the perfect crystal, and the semilocal search for the defect's structures."]}}